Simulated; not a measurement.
{"formula": "CdS", "space_group": "F-43m", "property": "relaxed structure and ground state", "method": {"name": "BEEF-vdW", "program": "VASP 6.6.1", "in_general": "The crystal is relaxed with density functional theory in VASP, a plane-wave PAW code, using BEEF-vdW, a nonlocal van der Waals functional that was trained on molecules, solids and surfaces, with spin. DFT starts from a learned potential's guess (PET-MAD or PET-OMat) where that lies near the starting structure, and from the starting structure too where the guess goes far. A few collinear magnetic orders are tried wherever a moment survives, and the relaxation keeps the starting symmetry unless such an order lowers it. All this is at 0 K, for perfectly ordered crystals, without zero-point energy, spin–orbit coupling or a Hubbard U. VASP gives the energies, forces and stresses, and our own optimiser moves the atoms and the cell, with the stress corrected for the finite cutoff."}, "values": {"volume_Å3_per_atom": 26.55, "density_g_per_cm3": 4.52, "formation_energy_eV_per_atom": -0.667, "band_gap_eV": 1.1, "least_direct_gap_eV": 1.1, "magnetic_order": "none"}, "structure": {"cell": {"a": 5.967}, "sites": [["Cd", "4a", 0, 0, 0], ["S", "4c", 0.25, 0.25, 0.25]], "relaxed_in": "BEEF-vdW", "starting_structure": "a measured one from the Crystallography Open Database", "before_relaxation": {"space_group": "F-43m", "cell": {"a": 5.81}, "sites": [["Cd", "4a", 0, 0, 0], ["S", "4c", 0.25, 0.25, 0.25]]}}, "measured": ["Measured at an unlisted temperature: a = 5.810 Å (Angewandte Chemie (German Edition) 46, 538, 1933; COD 1011251). Cells that old were often given in kX units, and so may be 0.2% too short. The relaxed volume is 8.3% larger."], "notes_on_the_results": {"notes": ["Relaxed CdS: space group F-43m, 2 atoms in the primitive cell, 26.55 Å³ per atom, 4.52 g/cm³", "Neighbours: Cd has 4 S at 2.58 Å [CdS₄ tetrahedron]. S has 4 Cd at 2.58 Å.", "Formation energy: −0.667 eV per atom, from hcp Cd (space group P6_3/mmc) and orthorhombic S₈ (space group Fddd).", "Magnetism: no moments survive from a start with parallel spins.", "Band gap (BEEF-vdW): 1.10 eV, direct, at Γ."]}, "run_times": {"this_calculation": ["VASP, BEEF-vdW single point, 2 runs (2 atoms): 12 s (5×5×5 k-mesh, spin-polarised, light settings) and 17 s (7×7×7 k-mesh) on 16 vCPUs (AMD EPYC).", "The learned potential PET-OMat, finite-difference Hessian to precondition DFT's relaxation (2 atoms): 9 s on 4 vCPUs (AMD EPYC).", "VASP, BEEF-vdW relaxation (2 atoms, 5×5×5 k-mesh, 3 steps): 39 s on 16 vCPUs (AMD EPYC).", "VASP, BEEF-vdW single point with band energies (2 atoms, 6×6×6 k-mesh, bands at 47 k-points): 32 s on 16 vCPUs (Intel Xeon).", "Together these used 27 vCPU-minutes."]}}